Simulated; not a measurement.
{"formula": "AgAsS2", "space_group": "C2/c", "property": "effective masses", "method": {"name": "r²SCAN without spin–orbit coupling or phonons, as the bare bands' conductivity masses, averaged over each edge's carriers at 300 K", "program": "The DFT code and BoltzTraP2 26.3.1"}, "notes": ["A carrier's mass is the harmonic mean over directions.", "The distance to the next band is the least at one k-point, among the states within 0.1 eV of the edge.", "Coordinates of k are in the reciprocal axes of the conventional cell.", "The remaining notes are on the crystal's structure and ground state.", "r²SCAN puts Cu's and Ag's filled d levels too high, so such a compound's gap is typically 0.6 to 1.1 eV too narrow, and can close."], "caution": "Some of these results are doubtful; see the notes after them.", "values": {"electron_mass_mₑ": 0.37, "electron_masses_by_direction_mₑ": {"at 7° from a": 0.23, "along b": 0.33, "at 7° from the normal to the ab plane": 1.1}, "electron_density_of_states_mass_mₑ": 0.9, "effective_density_of_conduction_states_at_300_K_per_cm3": 2.1e+19, "conduction_bottom_at": "near k = (0.01, 1, 0.2)", "distance_to_the_next_conduction_band_eV": 0.13, "hole_mass_mₑ": 0.51, "hole_masses_by_direction_mₑ": {"at 15° from a": 0.3, "along b": 0.5, "at 15° from the normal to the ab plane": 1.9}, "hole_density_of_states_mass_mₑ": 1.1, "effective_density_of_valence_states_at_300_K_per_cm3": 3e+19, "valence_top_at": "near k = (0.88, 0, −0.39)", "distance_to_the_next_valence_band_eV": 0.08}, "structure": {"cell": {"a": 7.599, "b": 7.96, "c": 6.45, "beta": 122.29}, "sites": [["Ag", "4e", 0, 0.1161, 0.25], ["As", "4e", 0, 0.5932, 0.25], ["S", "8f", 0.2184, 0.4079, 0.2348]], "relaxed_in": "r²SCAN", "starting_structure": "a calculated one from the Alexandria database"}, "ground_state": {"method": "r²SCAN", "program": "dft", "energy_above_hull_meV_per_atom": 41, "magnetic_order": "none"}, "notes_on_the_results": {"notes": ["The gap of these bands, 0.82 eV, is well under HSE06's with spin–orbit coupling, 1.41, so a light band's mass is probably too light.", "The remaining notes are on the crystal's structure and ground state.", "The crystal's relaxation began in space group P-1 with 8 atoms in the primitive cell, and ended within 0.03 Å of the higher symmetry of space group C2/c.", "The crystal lies 41 meV per atom above another structure of this formula, a measured one (COD 9008166) in space group R-3."], "on_the_method": {"known_error": "These bands' gap is far from HSE06's, which our tests don't cover, and a light band's mass can then be off by a factor of two or more."}}, "run_times": {"this_property": ["r²SCAN single point with band energies, 5 runs (8 atoms, 150 k-points): from 5 s (bands at 320 k-points) to 13 s (bands at 272 k-points) on 16 vCPUs, summing to 45 s.", "r²SCAN single point with band energies (8 atoms, 150 k-points, bands at 2 k-points): 13 s on 4 vCPUs (Intel Xeon).", "BoltzTraP2, band interpolation and Boltzmann transport (8 atoms, 5 bands, 685 irreducible k-points): 9 s on 4 vCPUs (AMD EPYC).", "Together these used 13 vCPU-minutes."]}}